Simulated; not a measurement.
{"formula": "PrBr2", "space_group": "R3m", "property": "refractive index and optical absorption", "method": {"name": "r²SCAN+rVV10 by independent particles, moved to HSE06's gap, without excitons, local fields, phonons or spin–orbit coupling", "program": "our DFT code", "known_error": "We have no test on magnets or with 4f electrons held in the core, and in our tests on 54 other crystals with direct gaps over 1.2 eV, it missed the refractive index measured below the gap by 3% on average."}, "notes": ["The onsets share the error of HSE06's gap. We have no test on such magnets, and in our tests on 44 magnetic insulators of 3d metals HSE06 missed the measured gap by 0.7 eV on average.", "Coordinates of k are in the reciprocal axes of the conventional cell.", "The remaining notes are on the crystal's structure and ground state.", "Pr is calculated as trivalent, with its 4f electrons held in the core, so their moment and levels are left out. Its PAW file is pslibrary's, regenerated with an added f projector that was set by agreement with VASP.", "r²SCAN+rVV10 can choose the wrong magnetic order, or give one to a crystal that really has none."], "caution": "Some of these results are doubtful; see the notes after them.", "structure": {"cell": {"a": 4.011, "c": 20.893}, "sites": [["Pr", "3a", 0, 0, 0], ["Br", "3a", 0, 0, 0.2411], ["Br", "3a", 0, 0, 0.4256]], "relaxed_in": "r²SCAN+rVV10", "starting_structure": "a calculated one from the Open Quantum Materials Database"}, "values": {"refractive_index_at_long_wavelengths": 2.4, "electronic_permittivity": 5.77, "refractive_index_at_589_nm": 2.66, "refractive_index_at_589_nm_by_polarisation": {"across c": 2.91, "along c": 2.14}, "birefringence_at_long_wavelengths": 0.484, "birefringence_at_589_nm": 0.762, "abbe_number": null, "onset_of_direct_absorption_at_1_per_μm_eV": 1.55, "onset_above_band_gap_eV": 0.84, "onset_of_direct_absorption_at_10_per_μm_eV": 1.93, "direct_absorption_at_589_nm_per_μm": 13, "efficiency_of_an_ideal_solar_cell_0.5_μm_thick_by_direct_absorption_percent": 10.2}, "ground_state": {"method": "r²SCAN+rVV10", "program": "our DFT code", "energy_above_hull_meV_per_atom": 2, "magnetic_order_without_4f_moments": "ferromagnetic", "kind_of_order_is_decided_in_this_method": false}, "notes_on_the_results": {"notes": ["Every transition is moved up by 0.22 eV, which makes the least direct gap 1.54 eV, as in HSE06. The band gap in HSE06 is 0.71 eV, and without a phonon or the flip of a spin nothing is absorbed between the two.", "The transition across r²SCAN+rVV10's least direct gap, at the zone-boundary point k = (0, 0, 1.5), is allowed: its Kane energy 2|p|²/m is 2.67 eV, as a mean over polarisations (4.0 across c and 0.00 along c). That is summed over the 2 transitions within about 0.03 eV of the lowest.", "Some polarisation reaches 1 per μm at 1.54 eV, and at 1.92 eV all of them do, a spread of 0.38 eV. By axis, it is first reached at 1.54 eV across c and 1.92 eV along c.", "Up to 9 eV, the mean ε₂, smoothed by 0.1 eV, has peaks of 8.0 at 2.7 eV, 1.6 at 4.9 eV and 9.8 at 7.7 eV.", "Light of 589 nm lies above the direct gap, so the index there is the real part of a complex one, which we haven't tested and which can change fast with the wavelength. The mean index rises by 0.2127 from 656 to 486 nm, for an Abbe number of 7.8, which doesn't count, since the crystal absorbs at or near those wavelengths.", "Sunlight (AM1.5G) offers 60.1 mA/cm² above the band gap of 0.71 eV, of which a film 500 nm thick on a mirror, with no reflection at its front, absorbs 26.8 by direct transitions. With only the radiative loss of a perfect absorber with that gap, a film's efficiency would be 10.2%.", "In a magnet one shift for all transitions is crude, and those within an ion's own shell, which colour many such crystals, are missing. Local fields would lower the index and the absorption most for light polarised perpendicular to its layers. In our tests on four layered semiconductors, that index less the one within the layers was 0.2 to 0.6 too high, so a large birefringence may be half the real one, and a small one many times too small or of the wrong sign. The 4f electrons of Pr are held in the core, so every transition from or to them is missing, and the real crystal can absorb light below these onsets.", "The remaining notes are on the crystal's structure and ground state.", "The magnetic order is undecided, since the lowest states are too close to rank with confidence.", "The gap depends on the order: in r²SCAN+rVV10 and on the same k-points, another state, with opposed spins and no net moment, has a gap that is 0.23 eV wider.", "In r²SCAN+rVV10, a gap as narrow as this crystal's is often half the real one, or less."]}, "run_times": {"this_property": ["Our DFT code, HSE06 single point with band energies (3 atoms, 75 k-points, bands at 4 k-points, spin-polarised): 24 s on 16 vCPUs (AMD EPYC).", "Our DFT code, r²SCAN+rVV10 single point with independent-particle optics (3 atoms, 400 k-points, 36 bands, k·p interpolation between the k-points, spin-polarised): 22 s on 4 vCPUs (AMD EPYC).", "Our DFT code, r²SCAN+rVV10 single point with independent-particle optics (3 atoms, 400 k-points, 1 k-point for the optics, 11 empty bands, spin-polarised): 19 s on 4 vCPUs (AMD EPYC).", "Together these used 9.1 vCPU-minutes."]}}